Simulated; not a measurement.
{"formula": "RbMnIO6", "space_group": "P312", "property": "relaxed structure and formation energy", "method": {"name": "r²SCAN", "program": "our DFT code", "known_error": "On oxides and halides in our tests, it missed measured formation enthalpies by 0.07 eV per atom and volumes by 1% on average. Its competing phases and elements may have used any of our builds. Put on one zero, their energies agreed within 0.13 meV per atom in nine of ten, but about one magnetic run in fifty ended in another state."}, "notes": ["A learned potential took the relaxation's first steps, and DFT finished it. No distortion of lower symmetry was looked for, except any that an order of spins or orbitals brings, so the crystal may be unstable against one.", "The values with spin–orbit coupling rest on a further run, with no atom moved and the spins started along c. All the others leave it out. In our tests on six compounds, our DFT code and VASP differed by 0.01 eV per atom on average in the coupling's effect on the formation energy.", "The hull is built from a list of measured and predicted phases of these elements, in the same method. Most of those were relaxed by a learned potential and then loosely by DFT, which in a few left the potential's cell as it was.", "In our tests the cohesive energies of 22 transition metals missed by 0.4 eV per atom on average, and a compound carries its elements' errors in proportion.", "Our list of phases has no other structure of this formula, so none was compared.", "Its gap is called direct or indirect in the zone of the magnetic cell, which is twice as large as the crystal's primitive cell and folds its bands.", "r²SCAN can choose the wrong magnetic order, or give one to a crystal that really has none."], "caution": "Some of these results are doubtful; see the notes after them.", "structure": {"cell": {"a": 5.033, "c": 6.413}, "sites": [["Rb", "1a", 0, 0, 0], ["Mn", "1d", "1/3", "2/3", 0.5], ["I", "1f", "2/3", "1/3", 0.5], ["O", "6l", 0.3813, 0.0019, 0.6654]], "relaxed_in": "r²SCAN", "before_relaxation": {"source": "a calculated one, made by putting other elements into a structure from the Materials Project or the Crystallography Open Database and relaxing it with the learned potential PET-OMat", "space_group": "P312", "cell": {"a": 5.126, "c": 6.454}, "sites": [["Rb", "1a", 0, 0, 0], ["Mn", "1d", "1/3", "2/3", 0.5], ["I", "1f", "2/3", "1/3", 0.5], ["O", "6l", 0.3842, 0.0038, 0.6677]]}}, "values": {"formation_energy_eV_per_atom": -1.24, "energy_above_hull_meV_per_atom": 0, "cohesive_energy_eV_per_atom": 3.72, "band_gap_eV": 2.47, "gap_is_direct": false, "least_direct_gap_eV": 2.53, "density_g_per_cm3": 4.29, "volume_Å3_per_atom": 15.63, "magnetic_order": "antiferromagnetic", "kind_of_order_is_decided_in_this_method": true, "net_moment_μB_per_formula_unit": 0.0, "formation_energy_with_spin_orbit_eV_per_atom": -1.23, "band_gap_with_spin_orbit_eV": 2.46, "dimensions_of_bonding": 3, "is_polar": false, "nearest_neighbours_Å": {"I–O": 1.89, "Mn–O": 1.9, "Rb–O": 2.88}, "neighbours": {"Rb": "6 O at 2.88 Å", "Mn": "6 O at 1.90 Å [MnO₆ octahedron, angles 80 to 98°]", "I": "6 O at 1.89 Å [IO₆ octahedron, angles 80 to 98°]", "O": "1 I at 1.89 Å, 1 Mn at 1.90 Å (I–O–Mn 100°) and 1 Rb at 2.88 Å"}, "lowest_mixture_of_other_formulas": [{"formula": "RbIO3", "space_group": "R3m", "share_of_atoms": 0.556, "formation_energy_eV_per_atom": -1.006, "structure_is_from": "the Materials Project"}, {"formula": "MnO2", "space_group": "P4_2/mnm", "share_of_atoms": 0.333, "formation_energy_eV_per_atom": -2.008, "structure_is_from": "the Materials Project"}, {"formula": "O2", "space_group": "C2/m", "share_of_atoms": 0.111, "formation_energy_eV_per_atom": -0.028, "structure_is_from": "the Materials Project"}], "energy_above_that_mixture_meV_per_atom": -9}, "notes_on_the_results": {"notes": ["Through its 6 O, Mn shares edges with 3 I. Through its 6 O, I shares edges with 3 Mn. That count leaves out Rb.", "The formation energy is relative to bcc Rb, antiferromagnetic δ-Mn (lower in r²SCAN than its usual form), solid I₂ and O₂ molecules.", "The relaxed crystal is itself among the listed phases, one from OQMD.", "Without a U, the gap in r²SCAN of a compound with moments on an open d shell can be several times too narrow."]}, "run_times": {"relaxation_and_ground_state": ["Our DFT code, r²SCAN single point, 10 runs: from 9 s (9 atoms, 81 k-points, light settings) to 34 s (9 atoms, 384 k-points, spin-polarised) on 4 vCPUs (Intel Xeon), summing to 3.6 min.", "Our DFT code, r²SCAN single point (18 atoms, 192 k-points, spin-polarised): 29 s on 16 vCPUs (Intel Xeon).", "Our DFT code, r²SCAN relaxation (9 atoms, 81 k-points, spin-polarised, 6 steps): 27 s on 4 vCPUs (Intel Xeon).", "Our DFT code, r²SCAN single point with band energies, 3 runs (18 atoms, spin-polarised): from 12 s (24 k-points, bands at 14 k-points) to 81 s (192 k-points, bands at 99 k-points) on 16 vCPUs (Intel Xeon), summing to 2.1 min.", "Our DFT code, r²SCAN+SOC single point with band energies (18 atoms, 24 k-points, bands at 14 k-points): 16 s on 16 vCPUs (Intel Xeon).", "Together these used 62 vCPU-minutes."]}}